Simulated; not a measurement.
{"formula": "CaMn(SeO4)2", "space_group": "R-3", "property": "band gap", "method": {"name": "HSE06, without phonons or spin–orbit coupling", "program": "dft", "known_error": "In our tests on eight chalcogenides of divalent manganese, HSE06 missed the measured gap by 0.3 eV on average, and was about 1 eV too narrow in the one oxide."}, "notes": ["The least direct gap is taken within one spin.", "Excitations within a partly filled d shell can absorb light far below this gap.", "Coordinates of k are in the reciprocal axes of the conventional cell.", "The remaining notes are on the crystal's structure and ground state.", "r²SCAN+U can choose the wrong magnetic order, or give one to a crystal that really has none."], "caution": "The crystal's structure or ground state is in some doubt; see the notes after the results.", "structure": {"cell": {"a": 4.966, "c": 21.238}, "sites": [["Ca", "3a", 0, 0, 0], ["Mn", "3b", 0, 0, 0.5], ["Se", "6c", 0, 0, 0.2509], ["O", "6c", 0, 0, 0.3283], ["O", "18f", -0.0181, 0.3084, 0.2284]], "relaxed_in": "r²SCAN+U (U = 1.7 eV on Mn)", "starting_structure": "a guess, made by putting other elements into a known structure and scaling its cell"}, "values": {"band_gap_eV": 3.91, "gap_type": "indirect", "valence_top_at": "zone-boundary point k = (0.5, 0, 0.5)", "conduction_bottom_at": "Γ", "least_direct_gap_eV": 4.12, "least_direct_gap_at": "Γ", "sizes_of_the_largest_moments_within_atomic_spheres_μB": {"Mn": 4.32}}, "ground_state": {"method": "r²SCAN+U", "program": "dft", "energy_above_hull_meV_per_atom": 125, "band_gap_eV": 2.8, "magnetic_order": "ferromagnetic", "kind_of_order_is_decided_in_this_method": false}, "notes_on_the_results": {"notes": ["Both edges belong to the majority spin.", "The remaining notes are on the crystal's structure and ground state.", "The magnetic order is undecided, since the lowest states are too close to rank with confidence.", "The gap depends on the order: in r²SCAN+U and on the same k-points, another state, with opposed spins and no net moment, has a gap that is 0.13 eV wider."]}, "run_times": {"this_property": ["HSE06 single point with band energies (12 atoms, 49 k-points, bands at 3 k-points, spin-polarised): 24 s on 16 vCPUs (AMD EPYC)."]}}